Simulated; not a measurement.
{"formula": "Cs2SnBr6", "space_group": "Fm-3m", "property": "Mössbauer parameters", "of": {"nucleus": "119Sn"}, "method": {"name": "r²SCAN+rVV10", "program": "dft", "known_error": "In our tests its isomer shifts missed 27 measured ones by 0.12 mm/s on average, and its splittings were typically a quarter off, and too large for tin(II)."}, "notes": ["The parameters are for atoms at rest. Velocities are for the γ ray of 23.87 keV.", "The isomer shift is against CaSnO₃ or SnO₂, from the density at the nucleus by a straight line that is fitted to the measured shifts of 27 sites. How well it ranks similar crystals hasn't been tested.", "The values leave out spin–orbit coupling.", "The remaining notes are on the crystal's structure and ground state.", "The gap of a halide in r²SCAN+rVV10 is typically 25 to 35% too narrow, by our tests."], "values": {"sites": {"Sn": {"isomer_shift_mm_per_s": 1.03, "quadrupole_splitting_mm_per_s": 0}}}, "structure": {"cell": {"a": 10.778}, "sites": [["Cs", "8c", 0.25, 0.25, 0.25], ["Sn", "4a", 0, 0, 0], ["Br", "24e", 0.2434, 0, 0]], "relaxed_in": "r²SCAN+rVV10", "starting_structure": "a calculated one from the Materials Project"}, "measured": ["The measured isomer shift of its Sn atoms is 0.83 mm/s, against SnO₂, at room temperature, by Mössbauer spectroscopy, on a powder (Dalpian et al., arXiv:1705.01565, 2017)."], "ground_state": {"method": "r²SCAN+rVV10", "program": "dft", "energy_above_hull_meV_per_atom": 0, "magnetic_order": "none"}, "notes_on_the_results": {"notes": ["By Löwdin's projections, Sn's valence shell holds 1.16 s and 1.90 p electrons. These counts move charge from anions to cations, so they compare only between sites with like neighbours, and to about 0.03 electron. In a few test crystals an s electron was worth about +3.6 mm/s of shift, and a p electron −0.4."]}, "run_times": {"this_property": ["r²SCAN+rVV10 single point with electric field gradients (9 atoms, 5×5×5 k-mesh): 9 s on 4 vCPUs (AMD EPYC).", "r²SCAN+rVV10 single point (9 atoms, 5×5×5 k-mesh): 8 s on 4 vCPUs (AMD EPYC).", "Together these used 68 vCPU-seconds."]}}